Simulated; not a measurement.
{"property": "hyperfine couplings of a paramagnetic defect, as ESR and ENDOR would see them", "host": "hexagonal La₂O₃", "formula": "La2O3", "defect": "Hf on a site of La next to N on a site of O", "symbol": "Hf_La–N_O", "charge": 3, "spin_S": "1/2", "lies_on": "site 2 of O's 2 kinds (4 La at a mean 2.39 Å in the crystal)", "method": "Every coupling is calculated by DFT, and not measured, in the plane-wave PAW program VASP 6.6.1 (a patched build), with the tensors as in Szász, Hornos, Marsman and Gali (Phys. Rev. B 88, 075202). Each is under its method's name: the screened hybrid HSE06; DD-PBE0, an unscreened hybrid with a share of 1/ε∞ = 0.225 of exact exchange (with ε∞ from r²SCAN in our DFT code); the meta-GGA r²SCAN; or the GGA PBEsol. With less exact exchange a trapped carrier tends to spread further. The cell has 120 sites, on r²SCAN's lattice from our DFT code, with the Γ point alone, a cutoff of 400 eV and the PAW files Hf_sv, La_GW, N and O. The starting structure and the spin came from an earlier search over sites, shapes and spins, in r²SCAN and HSE06 in our DFT code. HSE06 relaxed it at that spin, aiming at forces under 0.05 eV/Å. Each method was then made self-consistent at that one structure and spin, from HSE06's orbitals. The contact term includes VASP's perturbative term for the core's polarisation at N and O, which VASP finds with a GGA's potential in every method. It leaves out the frozen core's polarisation at Hf and La. No quadrupole coupling is given for Hf and La, as the field gradient there depends too much on the PAW file or on spin–orbit coupling. The calculation is scalar-relativistic, with no spin–orbit coupling, and so has no g shift and no orbital term. It has no vibrations either. Nuclear spins, moments and abundances are from EasySpin's table, after Stone (IAEA INDC(NDS)-0658 and 0650).", "lab_check": "For nuclei other than transition-metal guests' own, the method passed its check against 73 measured couplings of 45 centres: HSE06's median error in a coupling's size was 7%, with 65 within 30%. DD-PBE0's was 7%, r²SCAN's 10% and PBEsol's 19%. HSE06's median error in 16 measured quadrupole couplings' sizes was 8%, and 58 of 71 centres had the point group of their source's model. Signs weren't checked, and many of the measured values were read from abstracts or from others' tables. Another 8 measured centres have no finished calculation.", "known_error": "In tests in HSE06 on a few centres, the largest coupling of the atom with the most spin changed by up to 7% in a cell twice as large (5 centres, in SiC, AlN, Si₃N₄ and HfO₂), by up to 3% with a higher cutoff and finer grids (9 centres), and by under 1% when relaxed further (10). In the first two of those tests, weaker couplings changed by up to 11% and 6%. All of those were at the Γ point. For five more centres in smaller cells of InGaZnO₄, In₂O₃ and ZnO, three of them at a mean-value point, the higher cutoff and finer grids changed none by over 4%. In narrower gaps the spin reaches further, and the errors are larger: for Se⁺ in Si, in PBEsol, 512 sites on a mesh changed the nearest Si's coupling by about 20%, and a weaker one by over a factor of two. Each PAW file was tested on a few small radicals or free ions, against all-electron X2C in PySCF in the same functional, with the coupling's operator by our own code. Each isotope below has VASP's error in a for the worst test with s-like spin, and for the worst with pure p or d spin, whose a comes from polarisation alone, where there was such a test. Those errors are percentages of the all-electron HSE06 value, and a positive one lies on the side away from zero. With p or d spin, much of r²SCAN's and PBEsol's difference from HSE06 in a is this error in the core's treatment, so b and the atoms' spins compare the functionals more fairly. The field gradients weren't tested in that way. Quadrupole couplings of B, Zn, Ga, Ge and In may be somewhat off. Searching 61 defects again, with three times the random moves, found a lower state at 7 of their 183 stable charges (4%).", "definitions": "Couplings are for H = S·A·I, with the state's whole spin S, and include the sign of the isotope's magnetic moment. The isotropic part a is the contact term. The axial part b is half of the dipolar principal value of largest size, so an axial tensor has a + 2b along its axis and a − b across it. At g = 2, 28.0 MHz splits a line by 1 mT. Vzz is the electric field gradient's principal value of largest size, and η is |Vxx − Vyy|/|Vzz|. In the methods other than HSE06, b and Vzz are from the principal values whose axes lie nearest to HSE06's. An atom's spin is the net spin, in electrons, of all the space that is nearer to it than to any other atom, so a vacancy's is shared among its neighbours. The parts by angular momentum are those within its PAW sphere, which misses much of a diffuse orbital and can take in some of a neighbour's. Places are in Å from the defect's middle. They and the axes are in the Cartesian frame of the primitive cell below. A small v is a vacancy.", "structure_in_HSE06": {"in_words": "One Hf lies 0.39 Å from a 7-fold site of La, with 5 O at 2.07 to 2.15 Å and 1 N at 2.23 Å. One N lies between the sites, with 1 O at 1.36 Å, 1 Hf at 2.23 Å and 3 La at 2.56 to 3.27 Å. A 4-fold site of O is empty, 2.69 Å from the Hf and 2.07 Å from the N. Those two atoms are 2.23 Å apart.", "atoms_as_element_x_y_z_spin": ["Hf -0.49 1.41 -0.08 0.00", "N 0.79 -0.21 0.77 0.68", "O 1.93 -0.12 1.51 0.22", "O -0.41 3.00 1.25 0.00", "O -2.22 2.33 -0.77 0.00", "O -0.39 0.88 -2.10 0.01", "O -1.87 0.18 0.97 0.03", "O 1.46 2.15 -0.60 0.02", "La -2.34 -2.35 0.04 0.00", "La 1.81 -2.45 0.05 0.00", "O -2.13 -2.24 -2.30 0.00", "La -0.31 -1.17 -3.35 0.00", "O 1.53 -2.29 -2.32 0.00", "La -0.31 -1.26 3.01 0.02", "O -0.31 -3.32 1.32 0.00", "La 3.66 1.11 -0.08 0.01", "O -0.28 1.00 3.66 0.00", "O 3.67 -1.19 -0.71 0.00", "La 1.66 2.19 3.01 0.00", "La -2.22 2.21 2.97 0.00", "La -2.31 4.56 -0.07 0.00", "O 1.70 -2.31 3.61 0.01", "La -2.26 2.23 -3.17 0.00", "La -4.17 1.12 -0.07 0.00", "La 1.56 2.13 -3.06 0.00", "La 1.68 4.45 -0.05 0.00"]}, "spin_on_all_atoms_by_element": {"HSE06": {"Hf": 0.0, "La": 0.03, "N": 0.68, "O": 0.3}, "DD-PBE0": {"Hf": 0.0, "La": 0.03, "N": 0.67, "O": 0.3}, "r²SCAN": {"Hf": 0.0, "La": 0.03, "N": 0.66, "O": 0.31}, "PBEsol": {"Hf": 0.0, "La": 0.04, "N": 0.61, "O": 0.35}}, "isotopes": {"¹⁴N": {"I": "1", "γ/2π_MHz/T": 3.078, "Q_barn": 0.02044, "natural_abundance_percent": 99.632, "tests_on_radicals": {"with s-like spin": {"all_electron_a_in_HSE06_MHz": 127, "VASP's_error_percent": {"HSE06": 2, "r²SCAN": 13, "PBEsol": 5}}, "with pure p spin": {"all_electron_a_in_HSE06_MHz": 26.2, "VASP's_error_percent": {"HSE06": 6, "r²SCAN": 67, "PBEsol": 22}}, "VASP's_error_in_b_in_HSE06_percent": 3}}, "¹⁷⁷Hf": {"I": "7/2", "γ/2π_MHz/T": 1.728, "Q_barn": 3.37, "natural_abundance_percent": 18.6, "tests_on_radicals": {"with pure d spin": "none", "with s-like spin": {"all_electron_a_in_HSE06_MHz": 511, "VASP's_error_percent": {"HSE06": 10, "r²SCAN": 10, "PBEsol": 12}}, "VASP's_error_in_b_in_HSE06_percent": -7}}, "¹⁷O": {"I": "5/2", "γ/2π_MHz/T": -5.774, "Q_barn": -0.0256, "natural_abundance_percent": 0.038, "tests_on_radicals": {"with s-like spin": {"all_electron_a_in_HSE06_MHz": -275, "VASP's_error_percent": {"HSE06": 3, "r²SCAN": 15, "PBEsol": 6}}, "with pure p spin": {"all_electron_a_in_HSE06_MHz": -58.8, "VASP's_error_percent": {"HSE06": 5, "r²SCAN": 69, "PBEsol": 19}}, "VASP's_error_in_b_in_HSE06_percent": 2}}, "¹³⁹La": {"I": "7/2", "γ/2π_MHz/T": 6.061, "Q_barn": 0.2, "natural_abundance_percent": 99.91, "tests_on_radicals": {"with pure d spin": "none", "with s-like spin": {"all_electron_a_in_HSE06_MHz": 2920, "VASP's_error_percent": {"HSE06": -8, "r²SCAN": -11, "PBEsol": -17}}, "VASP's_error_in_b_in_HSE06_percent": -2}}}, "about_the_shells": "No symmetry was imposed on the runs. The approximate point group has those of the crystal's operations that keep the nearby atoms within 0.07 Å (0.2 Å in a flexible network, if its bonds match), and the main spins and their couplings within 15%, in HSE06 or on a mesh if one was run. Spins and tensors are averaged over it, since the supercell and its k-point often have less symmetry than the defect. Where they split like nuclei by more than that, the group found is too low. A shell is the nuclei of one element that lie about as far from the defect's middle and whose principal values match within about 5% of the largest, by symmetry or by chance. Its values are their mean, and its place, neighbours and axis are those of one of them. Only the defect's own atoms, those with the most spin and the most strongly coupled are given, and none that lies nearly as close to the defect's image in the next cell. The values are for one frozen structure, whose spin can be gathered on fewer atoms than ESR finds. A real centre that hops or tunnels between like distortions shows their average, and one on another of the host's sites may differ.", "approximate_point_group": "C1", "shells": [{"nucleus": "¹⁴N", "count": 1, "role": "the defect's own and the one with the most spin in HSE06", "place_Å": "0.79 -0.21 0.77", "neighbours": "1 O at 1.36 Å, 1 Hf at 2.23 Å and 3 La at 2.56 to 3.27 Å", "spin_on_each_atom": {"HSE06": 0.678, "DD-PBE0": 0.673, "r²SCAN": 0.664, "PBEsol": 0.606}, "spin_in_its_sphere_in_HSE06": {"s": 0.017, "p": 0.439}, "isotropic_a_MHz": {"HSE06": 24.2, "DD-PBE0": 23.0, "r²SCAN": 44.9, "PBEsol": 15.4}, "core's_part_of_a_in_HSE06_MHz": -33.9, "axial_b_MHz": {"HSE06": 34.0, "DD-PBE0": 33.8, "r²SCAN": 34.2, "PBEsol": 29.7}, "principal_values_in_HSE06_MHz": [92.3, -11.4, -8.3], "axis_of_b_in_HSE06": "-0.52 -0.24 0.82", "quadrupole_coupling_eQVzz/h_MHz": {"HSE06": -6.72, "DD-PBE0": -6.7, "r²SCAN": -6.65, "PBEsol": -6.13}, "η_in_HSE06": 0.45}, {"nucleus": "¹⁷⁷Hf", "count": 1, "role": "the defect's own", "place_Å": "-0.49 1.41 -0.08", "from_the_nearest_atom_with_the_most_spin_Å": 2.23, "neighbours": "5 O at 2.07 to 2.15 Å and 1 N at 2.23 Å", "spin_on_each_atom": {"HSE06": -0.003, "DD-PBE0": -0.002, "r²SCAN": -0.004, "PBEsol": 0.0}, "spin_in_its_sphere_in_HSE06": {"d": -0.005}, "isotropic_a_MHz": {"HSE06": -13.1, "DD-PBE0": -12.6, "r²SCAN": -13.9, "PBEsol": -8.34}, "axial_b_MHz": {"HSE06": 1.2, "DD-PBE0": 1.21, "r²SCAN": 1.13, "PBEsol": 1.24}, "principal_values_in_HSE06_MHz": [-15.1, -13.5, -10.7], "axis_of_b_in_HSE06": "-0.32 0.77 0.55"}, {"nucleus": "¹⁷O", "count": 1, "place_Å": "1.93 -0.12 1.51", "from_the_nearest_atom_with_the_most_spin_Å": 1.36, "neighbours": "1 N at 1.36 Å and 5 La at 2.64 to 2.93 Å", "spin_on_each_atom": {"HSE06": 0.224, "DD-PBE0": 0.225, "r²SCAN": 0.221, "PBEsol": 0.235}, "spin_in_its_sphere_in_HSE06": {"s": 0.004, "p": 0.176}, "isotropic_a_MHz": {"HSE06": -23.3, "DD-PBE0": -21.8, "r²SCAN": -36.3, "PBEsol": -10.2}, "core's_part_of_a_in_HSE06_MHz": 31.8, "axial_b_MHz": {"HSE06": -39.1, "DD-PBE0": -39.2, "r²SCAN": -37.6, "PBEsol": -38.2}, "principal_values_in_HSE06_MHz": [-102, 17.6, 14.1], "axis_of_b_in_HSE06": "-0.57 -0.25 0.79", "quadrupole_coupling_eQVzz/h_MHz": {"HSE06": -10.4, "DD-PBE0": -10.3, "r²SCAN": -10.4, "PBEsol": -9.52}, "η_in_HSE06": 0.65}, {"nucleus": "¹³⁹La", "count": 1, "place_Å": "-0.31 -1.26 3.01", "from_the_nearest_atom_with_the_most_spin_Å": 2.71, "neighbours": "7 O at 2.32 to 2.95 Å and 1 N at 2.71 Å", "spin_on_each_atom": {"HSE06": 0.019, "DD-PBE0": 0.02, "r²SCAN": 0.021, "PBEsol": 0.025}, "spin_in_its_sphere_in_HSE06": {"s": 0.001, "p": 0.004, "d": 0.005, "f": 0.004}, "isotropic_a_MHz": {"HSE06": 24.2, "DD-PBE0": 23.8, "r²SCAN": 30.7, "PBEsol": 20.7}, "axial_b_MHz": {"HSE06": 12.6, "DD-PBE0": 12.7, "r²SCAN": 13.5, "PBEsol": 12.7}, "principal_values_in_HSE06_MHz": [49.4, 12.1, 11.1], "axis_of_b_in_HSE06": "-0.23 -0.27 0.93"}, {"nucleus": "¹³⁹La", "count": 1, "place_Å": "3.66 1.11 -0.08", "from_the_nearest_atom_with_the_most_spin_Å": 3.27, "neighbours": "7 O at 2.32 to 2.75 Å and 1 N at 3.27 Å", "spin_on_each_atom": {"HSE06": 0.005, "DD-PBE0": 0.005, "r²SCAN": 0.006, "PBEsol": 0.009}, "spin_in_its_sphere_in_HSE06": {"p": 0.002, "d": 0.001, "f": 0.001}, "isotropic_a_MHz": {"HSE06": 12.1, "DD-PBE0": 12.6, "r²SCAN": 16.4, "PBEsol": 16.2}, "axial_b_MHz": {"HSE06": 5.38, "DD-PBE0": 5.54, "r²SCAN": 5.96, "PBEsol": 7.53}, "principal_values_in_HSE06_MHz": [22.9, 7.02, 6.39], "axis_of_b_in_HSE06": "-0.45 -0.40 0.80"}, {"nucleus": "¹⁷O", "count": 1, "place_Å": "-1.87 0.18 0.97", "from_the_nearest_atom_with_the_most_spin_Å": 2.7, "neighbours": "1 Hf at 2.12 Å and 4 La at 2.69 to 2.95 Å", "spin_on_each_atom": {"HSE06": 0.025, "DD-PBE0": 0.026, "r²SCAN": 0.029, "PBEsol": 0.036}, "spin_in_its_sphere_in_HSE06": {"s": 0.001, "p": 0.022}, "isotropic_a_MHz": {"HSE06": -8.12, "DD-PBE0": -7.95, "r²SCAN": -9.03, "PBEsol": -6.82}, "core's_part_of_a_in_HSE06_MHz": 3.57, "axial_b_MHz": {"HSE06": -4.48, "DD-PBE0": -4.54, "r²SCAN": -5.02, "PBEsol": -5.68}, "principal_values_in_HSE06_MHz": [-17.1, -3.73, -3.54], "axis_of_b_in_HSE06": "0.98 -0.11 0.18", "quadrupole_coupling_eQVzz/h_MHz": {"HSE06": 1.23, "DD-PBE0": 1.22, "r²SCAN": 1.21, "PBEsol": 1.01}, "η_in_HSE06": 0.64}, {"nucleus": "¹⁷O", "count": 1, "place_Å": "1.46 2.15 -0.60", "from_the_nearest_atom_with_the_most_spin_Å": 2.81, "neighbours": "1 Hf at 2.15 Å and 3 La at 2.38 to 2.49 Å", "spin_on_each_atom": {"HSE06": 0.018, "DD-PBE0": 0.018, "r²SCAN": 0.022, "PBEsol": 0.025}, "spin_in_its_sphere_in_HSE06": {"s": 0.001, "p": 0.015}, "isotropic_a_MHz": {"HSE06": -6.21, "DD-PBE0": -6.11, "r²SCAN": -7.58, "PBEsol": -5.55}, "core's_part_of_a_in_HSE06_MHz": 2.53, "axial_b_MHz": {"HSE06": -3.22, "DD-PBE0": -3.27, "r²SCAN": -3.86, "PBEsol": -3.97}, "principal_values_in_HSE06_MHz": [-12.6, -3.06, -2.91], "axis_of_b_in_HSE06": "0.06 0.99 -0.16", "quadrupole_coupling_eQVzz/h_MHz": {"HSE06": 1.1, "DD-PBE0": 1.1, "r²SCAN": 1.06, "PBEsol": 1.0}, "η_in_HSE06": 0.12}, {"nucleus": "¹³⁹La", "count": 1, "place_Å": "1.81 -2.45 0.05", "from_the_nearest_atom_with_the_most_spin_Å": 2.56, "neighbours": "6 O at 2.33 to 2.75 Å and 1 N at 2.56 Å", "spin_on_each_atom": {"HSE06": -0.002, "DD-PBE0": -0.002, "r²SCAN": -0.003, "PBEsol": 0.0}, "spin_in_its_sphere_in_HSE06": {"d": -0.002}, "isotropic_a_MHz": {"HSE06": -7.82, "DD-PBE0": -7.52, "r²SCAN": -8.43, "PBEsol": -5.89}, "axial_b_MHz": {"HSE06": 2.16, "DD-PBE0": 2.18, "r²SCAN": 2.23, "PBEsol": 2.38}, "principal_values_in_HSE06_MHz": [-10.6, -9.4, -3.49], "axis_of_b_in_HSE06": "-0.08 0.74 -0.67"}], "agreement_between_methods": {"about": "Each is against HSE06. The overlap is 1 − Σ|s − s′|/Σ(|s| + |s′|) over all atoms, and is 1 where their spins are the same. The counts and the mean are over the shells above that have a principal value of 5 MHz or more in HSE06, and the mean is of the changes' sizes, in the principal value whose axis lies nearest to that of HSE06's largest. DD-PBE0 has nearly HSE06's share of exact exchange in this host, so their agreement is little test.", "DD-PBE0": {"overlap_of_the_atoms'_spins": 1.0, "shells_with_the_same_sign_of_a": "8 of 8", "same_strongest_shell": true, "mean_change_in_the_largest_principal_value_percent": 2}, "r²SCAN": {"overlap_of_the_atoms'_spins": 0.98, "shells_with_the_same_sign_of_a": "8 of 8", "same_strongest_shell": false, "mean_change_in_the_largest_principal_value_percent": 15}, "PBEsol": {"overlap_of_the_atoms'_spins": 0.93, "shells_with_the_same_sign_of_a": "8 of 8", "same_strongest_shell": true, "mean_change_in_the_largest_principal_value_percent": 18}}, "host_crystal": {"space_group": "P-3m1", "primitive_cell_Å": ["3.9352 0.0000 0.0000", "-1.9676 3.4080 0.0000", "0.0000 0.0000 6.1270"], "supercell_matrix": [[2, 4, 0], [2, -2, 0], [-1, -2, -2]], "nearest_image_Å": 13.6}, "run_times": ["a rough start in PBEsol or PBEsol+U, an HSE06 relaxation, and the couplings in HSE06 and then in the three other methods, in VASP (120 atoms): 15,833 s on 16 vCPUs (Intel Xeon)."]}